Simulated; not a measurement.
{"formula": "KSrPS4", "space_group": "Pnma", "property": "lattice thermal conductivity", "of": {"temperature_K": 600}, "method": {"name": "the phonons' Boltzmann equation by relaxation times, with three-phonon and isotope scattering, and wave-like tunnelling between branches, on forces from r²SCAN+rVV10", "program": "The DFT code and phono3py 4.13, with our own scripts for the force constants", "known_error": "In our tests near 300 K, some in PBEsol, crystals that were too anharmonic for this method or had imaginary modes came out at 0.3 to 4 times the measured value."}, "notes": ["An element's sites are numbered in the order in which the structure lists them.", "Wavevectors q are in the reciprocal axes of the conventional cell.", "The remaining notes are on the crystal's structure and ground state.", "The gap in r²SCAN+rVV10 is typically 20 to 30% too narrow, by our tests."], "caution": "Some of these results are doubtful; see the notes after them.", "structure": {"cell": {"a": 16.677, "b": 6.62, "c": 6.549}, "sites": [["K", "4c", 0.2117, 0.25, 0.0235], ["Sr", "4c", 0.4768, 0.25, 0.21], ["P", "4c", 0.4014, 0.25, 0.7214], ["S", "4c", 0.0222, 0.25, 0.8435], ["S", "4c", 0.3305, 0.25, 0.4696], ["S", "8d", 0.1224, 0.5028, 0.3981]], "relaxed_in": "r²SCAN+rVV10", "starting_structure": "a measured one from the Crystallography Open Database"}, "values": {"conductivity_W_per_m_K": null}, "ground_state": {"method": "r²SCAN+rVV10", "program": "dft", "energy_above_hull_meV_per_atom": 0, "magnetic_order": "none"}, "notes_on_the_results": {"notes": ["The conductivity isn't settled, since the fitted force constants give imaginary phonons, among them one of 2i cm⁻¹ at q = (1/4, 0, 0) (in the Brillouin zone of Pnma), moving the atoms mostly along c, with 45% of its kinetic energy on S (23% on S3 and 12% on S2), 31% on Sr, 13% on K and 11% on P, which may be the fit's error or a real instability.", "With the imaginary modes simply left out, phono3py gives 0.46 W/(m K) at 600 K, as a mean over directions, with principal values from 0.29 to 0.65. That is by relaxation times and tunnelling, and without four-phonon scattering. It may be far off, and counts as no value. In our test in DFT, five real crystals with modes of up to 110i cm⁻¹ came out at 0.3 to 1.9 times their measured conductivities.", "In its harmonic spectrum, by frozen waves, a mode at Γ or on the zone's boundary is too soft, beside the calculation's noise, to be sure of its frequency or that it's real."]}, "run_times": {"this_property": ["Drawing of randomly displaced supercells: 2 s on 4 vCPUs (Intel Xeon).", "r²SCAN+rVV10 single point, 54 runs: from 11 s (112 atoms, 2 k-points) to 72 s (140 atoms, 8 k-points) on 16 vCPUs (AMD EPYC), summing to 23 min.", "r²SCAN DFPT permittivity and Born charges with their ground state (28 atoms, 18 k-points, further k-points of its own for the field's response): 74 s on 16 vCPUs (AMD EPYC).", "phono3py, harmonic phonons, after a fit of force constants to given forces (28 atoms, 243 q-points): 2.0 min on 16 vCPUs (AMD EPYC).", "phono3py, phonon Boltzmann transport by relaxation times with three-phonon scattering, after a fit of force constants to given forces (28 atoms, 243 q-points): 6.2 min on 16 vCPUs (AMD EPYC).", "Together these used 8.6 vCPU-hours."]}}